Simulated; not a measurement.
{"formula": "La3Pt3Ge", "space_group": "C2/m", "property": "plasma frequency and Fermi velocity", "method": {"name": "r²SCAN", "program": "The DFT code and BoltzTraP2 26.3.1", "known_error": "In our tests on 28 metals, its plasma frequencies missed the measured ones by 13% in the median and were mostly too high, most of all in the magnets Fe and FeSn, at 1.7 and 2.6 times the measured."}, "notes": ["BoltzTraP2 interpolated the bands from 3946 irreducible k-points. The sums over the Fermi surface are at 300 K, without spin–orbit coupling. The plasma frequency is Drude's, unscreened. All electrons are taken to have one mean free path λ, which isn't calculated. Correlations that make electrons heavier are left out."], "values": {"plasma_frequency_eV": 2.67, "rms_fermi_velocity_1e5_m_per_s": 2.98, "resistivity_times_mean_free_path_1e-16_ohm_m2": 22.1, "lowest_plasma_frequency_eV": 2.22, "highest_plasma_frequency_eV": 2.96, "resistivity_times_mean_free_path_along_best_axis_1e-16_ohm_m2": 17.7, "resistivity_times_mean_free_path_along_worst_axis_1e-16_ohm_m2": 30.6}, "structure": {"cell": {"a": 11.149, "b": 4.256, "c": 15.138, "beta": 110.68}, "sites": [["La", "4i", 0.0294, 0, 0.3868], ["La", "4i", 0.1019, 0, 0.9231], ["La", "4i", 0.2443, 0, 0.2295], ["Pt", "4i", 0.3612, 0, 0.4519], ["Pt", "4i", 0.3727, 0, 0.9229], ["Pt", "4i", 0.4734, 0, 0.7667], ["Ge", "4i", 0.26, 0, 0.6017]], "relaxed_in": "r²SCAN", "starting_structure": "a calculated one from the Alexandria database"}, "ground_state": {"method": "r²SCAN", "program": "dft", "energy_above_hull_meV_per_atom": 86, "magnetic_order": "none"}, "notes_on_the_results": {"notes": ["The plasma frequency is 2.96 eV along b, 2.78 at 19° from [101] and 2.22 along [10−1], with a root mean square of 2.67. On their own k-mesh, these sums have 0.74 states per eV and atom at the Fermi level.", "The resistivity times λ is 17.7 × 10⁻¹⁶ Ω m² along b, 21.6 at 19° from [101] and 30.6 along [10−1], with a harmonic mean of 22.1."]}, "run_times": {"this_property": ["r²SCAN single point with band energies, 14 runs (14 atoms, 144 k-points): from 25 s (bands at 64 k-points) to 1.9 min (bands at 787 k-points) on 16 vCPUs, summing to 16 min.", "BoltzTraP2, band interpolation and Boltzmann transport, 4 runs (14 atoms): from 2 s (10 bands, 64 irreducible k-points) to 11 s (10 bands, 1,573 irreducible k-points) on 4 vCPUs (AMD EPYC), summing to 19 s.", "BoltzTraP2, band interpolation and Boltzmann transport (14 atoms, 10 bands, 3,946 irreducible k-points): 29 s on 32 vCPUs (AMD EPYC).", "Together these used 4.6 vCPU-hours."]}}